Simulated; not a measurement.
{"formula": "MoPt6Cu", "space_group": "P4/mmm", "property": "Bader charges", "method": {"name": "r²SCAN, with Bader's analysis of the density", "program": "our DFT code", "known_error": "In our tests on over 100 crystals, our DFT code's and VASP's mean charges of an element differed by 0.01 e in the median, and by about 0.3 e at most, in perchlorates, where our DFT code's match a calculation with all the electrons."}, "notes": ["Sites are numbered by element in the order of the structure's list, and are given only where an element's atoms differ by 0.05 e or more.", "A Bader charge is not an oxidation state: in a salt it's usually smaller, and in an alloy it also counts how the atoms share the space.", "Our own script averages the atoms' charges, and gives any maximum of the density on a bond between two like atoms of a non-metal or metalloid to those atoms.", "Electrons between the atoms, as in an electride, count as an atom's unless the density has a maximum there.", "The values leave out spin–orbit coupling."], "caution": "The crystal's structure or ground state is in some doubt; see the notes after the results.", "values": {"mean_charges_e": {"Mo": 1.31, "Pt": -0.29, "Cu": 0.43}, "charges_of_unlike_sites_e": {"Pt1": -0.37, "Pt2": -0.2, "Pt3": -0.29}, "mean_basin_volumes_Å3": {"Mo": 11.9, "Pt": 16.0, "Cu": 10.3}}, "structure": {"cell": {"a": 3.919, "c": 7.71}, "sites": [["Mo", "1a", 0, 0, 0], ["Pt", "1c", 0.5, 0.5, 0], ["Pt", "1d", 0.5, 0.5, 0.5], ["Pt", "4i", 0, 0.5, 0.2492], ["Cu", "1b", 0, 0, 0.5]], "relaxed_in": "r²SCAN", "starting_structure": "a calculated one from the Open Quantum Materials Database"}, "ground_state": {"method": "r²SCAN", "program": "our DFT code", "energy_above_hull_meV_per_atom": 19, "magnetic_order": "antiferromagnetic", "kind_of_order_is_decided_in_this_method": false}, "notes_on_the_results": {"notes": ["The remaining notes are on the crystal's structure and ground state.", "The crystal lies 19 meV per atom above another structure of this formula, one built by analogy with a form of UPt₆Cu, in space group P4/mmm too but with its atoms arranged differently.", "The magnetic order is undecided, since the lowest states are too close to rank with confidence. DFT often gives a metal weak moments that the real one lacks, so this one's may not be real."]}, "run_times": {"this_property": ["Our DFT code, r²SCAN single point with Bader charges (16 atoms, 392 k-points, spin-polarised): 51 s on 16 vCPUs (AMD EPYC)."]}}